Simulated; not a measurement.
{"material": "amorphous SiO₂/largely crystalline HfO₂ with an oxide layer of 75% P and 25% Zr", "family": "dipole layers between amorphous silica and largely crystalline hafnia", "design": {"dopant": "Zr", "codopant": "P", "share": 75}, "added_cations_1e14_per_cm2": {"P": 5.44, "Zr": 1.81}, "method": "Learned potentials made this structure. NEP89 quenched the two films, and PET-MAD relaxed them, and then, with every mass set to 25 u, melted the middle of the stack at 5000 K, held it at 3200 K for 4.5 ps, cooled it to 1400 K in 9 ps and then to 100 K, and relaxed it. r²SCAN at 500 eV (PAW, Γ point, dipole correction) then relaxed it for up to 12 steps, towards 0.12 eV/Å. Atoms tagged 0 stayed where the potentials put them, and those tagged 2 moved as one body. The undoped stacks' and crystalline oxides' values were calculated beforehand in the DFT code, with the same PAW files. A threshold shift is the vacuum step of a blank, which is the same stack with a layer of HfO₂, less this stack's. In trials with P alone, no chain of bonds joined the silica to the hafnia in 3 of 16 cells. The shift of such a cell is that of two separate faces with the oxide between them, and not of a bonded gate stack.", "check_against_measurements": "This method missed its check: for six elements, differences between mean shifts were 0.32 V off, where 0.25 was allowed and predicting no change gives 0.44. That supports a large change's direction, and not its size. The other quantities are unchecked. No measured shift was compared for P. No measured shift was compared for Zr.", "limits": "There is no silicon channel, gate metal or fixed charge, and the layer was put at the interface by hand. The potentials have no explicit long-range electrostatics. PET-MAD's energies favour large dipoles more than r²SCAN's do, so it probably exaggerates differences between layers. The slab's free faces can set its gap. The melt's height is fixed by an assumed volume for each oxide, which the added thickness mostly repeats.", "note": "This is one small glass. Its step scatters from glass to glass by 0.6 to 1.2 V, depending on the layer, so only the mean of many is a prediction. A state's shares are as the DFT code divides it among the atoms, and another division would give other shares.", "zero_of_the_shifts": "The blank only adds HfO₂ to HfO₂, which should shift nothing, yet its vacuum step lies 0.26 ± 0.05 V from that of the stack with no layer, for an unknown cause. So the zero of these shifts is unsure by about that much, and those from the blank were mostly more negative than the measured ones.", "threshold_shift_of_all_cells_V": {"mean": -0.471, "standard_error": 0.108, "cells": 128, "mean_from_the_stack_with_no_layer": -0.206}, "r2SCAN": {"vacuum_step_hafnia_less_silica_eV": -0.313, "slab_gap_eV": 3.994, "highest_filled_state_shares": {"Si": 0.0, "O": 0.94, "Hf": 0.04, "Zr": 0.01, "P": 0.0}, "lowest_empty_state_shares": {"Si": 0.01, "O": 0.34, "Hf": 0.64, "Zr": 0.0, "P": 0.01}, "threshold_shift_V": -1.553, "largest_force_left_eV_per_angstrom": 0.109, "dopants": {"P": {"effective_coordination_number": 3.92, "oxygen_bond_angstrom": 1.533, "share_of_its_oxygens_on_Si": 0.33, "share_of_its_oxygens_on_Hf": 0.46}, "Zr": {"effective_coordination_number": 5.76, "oxygen_bond_angstrom": 2.075, "share_of_its_oxygens_on_Si": 0.25, "share_of_its_oxygens_on_Hf": 0.5}}, "Si_O_Si_bridges": 41, "oxygens_on_one_Si": 14, "O_O_bonds": 0}, "structure_from_the_learned_potentials": {"cell_angstrom": [10.5, 10.5, 30.0], "elements": "Si O O O O Si O Si O O O O O O O O Si O O O O Si Si O Si Si Si Si O O O O O O O O O Si O O O Si Si O O O Si O Si Si Si Si O O Si O O O O O O O Si Si O O Si Si O Si O O O O O O O Hf O O O O O O Hf Hf Hf Hf Hf Hf Hf O O Hf Hf Hf Hf Hf Hf Hf Hf Hf Hf O O O O O Hf O O O Hf O O Hf O O O O O O O O O O O O O Hf O O Hf O O O O O Hf O O O O O O Zr O P O O O O O P O O P O O P P O O O O O O Zr O P O", "tags": "000001100110010111111111100010001000000110111110011101001001010011111110221112121112121112222121111112212212211121221112221222122211222211122112111111111111111111111111111", "positions_angstrom": [[9.438, 1.567, 7.334], [3.667, 6.087, 7.493], [10.252, 8.343, 5.713], [7.912, 2.169, 7.487], [0.241, 3.894, 8.615], [0.416, 8.904, 13.496], [2.201, 2.009, 14.376], [0.986, 3.529, 7.241], [6.335, 0.138, 7.248], [8.953, 3.952, 10.437], [5.223, 1.2, 11.781], [3.45, 8.221, 9.016], [4.907, 9.695, 5.356], [0.478, 1.217, 11.378], [9.073, 8.654, 8.213], [9.858, 1.612, 13.888], [10.404, 6.885, 11.742], [6.657, 3.312, 11.346], [0.342, 5.56, 10.946], [6.66, 1.609, 14.103], [4.329, 0.272, 14.15], [6.173, 7.047, 10.676], [8.228, 3.183, 11.654], [1.017, 7.711, 12.543], [10.047, 4.896, 9.686], [6.342, 1.71, 7.603], [2.511, 9.424, 8.426], [1.383, 8.343, 5.917], [9.965, 8.264, 14.653], [2.467, 2.821, 7.364], [5.47, 8.047, 7.297], [5.261, 2.635, 6.787], [9.306, 6.45, 12.877], [9.355, 0.16, 6.553], [1.267, 4.969, 6.567], [10.402, 2.577, 6.478], [9.43, 6.233, 8.953], [3.481, 10.419, 5.768], [10.253, 1.352, 8.728], [1.748, 10.291, 9.538], [5.283, 6.441, 9.506], [2.72, 5.62, 6.247], [2.955, 3.187, 13.662], [8.663, 3.748, 13.138], [6.057, 1.727, 9.217], [6.612, 6.036, 11.929], [9.78, 0.902, 12.421], [7.583, 8.795, 5.968], [6.082, 9.27, 6.433], [5.62, 2.297, 10.645], [5.248, 1.311, 13.403], [8.923, 7.673, 9.44], [2.229, 6.995, 5.483], [9.85, 9.839, 12.697], [9.071, 9.065, 6.624], [2.196, 9.582, 5.198], [2.468, 4.555, 14.422], [1.453, 8.596, 7.523], [3.56, 4.339, 5.58], [7.394, 7.778, 9.973], [3.37, 10.364, 7.408], [9.838, 8.002, 10.704], [4.518, 7.212, 8.305], [3.714, 2.834, 6.267], [8.497, 6.001, 15.42], [8.506, 1.571, 11.664], [9.575, 6.716, 14.462], [9.32, 3.016, 14.448], [1.762, 9.602, 13.944], [0.944, 1.165, 9.844], [4.338, 3.214, 10.311], [3.457, 1.497, 5.337], [0.355, 9.798, 22.776], [3.86, 2.024, 22.984], [9.941, 5.053, 18.231], [0.365, 2.908, 19.613], [5.655, 9.04, 21.085], [7.358, 0.551, 24.364], [5.698, 3.3, 21.052], [7.354, 9.797, 22.777], [4.215, 0.988, 19.666], [4.767, 7.553, 16.763], [2.246, 3.41, 21.227], [5.606, 6.958, 24.795], [7.221, 4.863, 20.735], [3.858, 0.55, 24.363], [8.979, 2.022, 19.57], [7.54, 9.739, 20.637], [8.304, 4.785, 17.24], [2.106, 8.389, 23.26], [9.107, 3.142, 23.28], [9.105, 4.516, 24.749], [2.108, 1.701, 24.8], [6.342, 6.891, 15.758], [5.607, 8.388, 23.26], [2.295, 2.109, 19.622], [0.854, 6.602, 18.196], [5.578, 2.33, 19.162], [6.167, 2.998, 15.508], [3.74, 4.847, 20.615], [3.75, 9.709, 20.628], [7.356, 5.808, 24.374], [3.856, 5.808, 24.374], [3.562, 9.739, 16.723], [9.106, 6.957, 24.795], [5.605, 9.762, 24.727], [5.358, 7.949, 11.851], [2.104, 4.516, 24.749], [5.608, 3.14, 23.281], [1.749, 1.518, 17.717], [7.472, 3.721, 18.844], [1.965, 0.441, 20.612], [0.356, 5.807, 24.373], [8.265, 3.161, 15.711], [3.855, 4.548, 22.795], [0.358, 0.551, 24.363], [0.378, 7.59, 19.72], [7.451, 6.56, 17.829], [9.356, 0.434, 20.592], [0.356, 4.549, 22.793], [5.606, 4.516, 24.748], [7.357, 4.55, 22.794], [5.484, 5.828, 20.476], [0.357, 2.026, 22.984], [9.11, 9.761, 24.728], [2.105, 6.957, 24.793], [7.502, 8.476, 16.396], [3.857, 7.272, 22.978], [0.356, 7.271, 22.976], [9.107, 8.387, 23.26], [9.042, 8.564, 21.24], [7.08, 1.063, 19.68], [2.109, 3.14, 23.28], [9.108, 1.7, 24.802], [7.356, 7.271, 22.977], [7.359, 2.026, 22.985], [8.974, 5.753, 20.669], [0.493, 9.995, 18.539], [0.139, 4.671, 20.631], [5.61, 1.701, 24.802], [2.108, 9.763, 24.728], [2.23, 8.51, 21.202], [8.921, 3.301, 21.162], [3.852, 9.796, 22.775], [6.286, 4.885, 16.166], [2.57, 0.242, 15.241], [1.656, 4.978, 16.758], [0.476, 0.618, 17.511], [5.056, 6.325, 14.002], [6.95, 7.763, 13.893], [0.159, 3.704, 15.13], [3.95, 8.612, 18.911], [0.576, 6.069, 14.788], [3.652, 8.393, 17.434], [5.624, 2.19, 17.121], [4.584, 2.917, 13.876], [8.226, 7.964, 17.646], [9.674, 1.437, 17.702], [0.628, 0.101, 16.096], [1.241, 4.809, 15.35], [5.955, 7.028, 13.01], [2.334, 7.635, 17.276], [2.534, 4.834, 9.954], [3.841, 3.525, 19.119], [7.909, 8.84, 18.834], [2.62, 3.372, 12.085], [2.092, 2.328, 9.888], [0.39, 9.382, 20.559], [9.683, 7.65, 17.378], [2.844, 3.538, 10.526], [1.92, 5.532, 19.806]]}, "structure_after_r2SCAN": {"cell_angstrom": [10.5, 10.5, 30.0], "elements": "Si O O O O Si O Si O O O O O O O O Si O O O O Si Si O Si Si Si Si O O O O O O O O O Si O O O Si Si O O O Si O Si Si Si Si O O Si O O O O O O O Si Si O O Si Si O Si O O O O O O O Hf O O O O O O Hf Hf Hf Hf Hf Hf Hf O O Hf Hf Hf Hf Hf Hf Hf Hf Hf Hf O O O O O Hf O O O Hf O O Hf O O O O O O O O O O O O O Hf O O Hf O O O O O Hf O O O O O O Zr O P O O O O O P O O P O O P P O O O O O O Zr O P O", "tags": "000001100110010111111111100010001000000110111110011101001001010011111110221112121112121112222121111112212212211121221112221222122211222211122112111111111111111111111111111", "positions_angstrom": [[9.438, 1.567, 7.334], [3.667, 6.087, 7.493], [10.252, 8.343, 5.713], [7.912, 2.169, 7.487], [0.241, 3.894, 8.615], [0.441, 9.064, 13.395], [2.258, 2.247, 14.466], [0.986, 3.529, 7.241], [6.335, 0.138, 7.248], [8.993, 4.003, 10.442], [5.204, 1.294, 11.744], [3.45, 8.221, 9.016], [4.907, 9.695, 5.356], [0.47, 1.282, 11.348], [9.073, 8.654, 8.213], [9.918, 1.751, 13.814], [10.472, 6.909, 11.767], [6.649, 3.403, 11.245], [0.408, 5.616, 10.918], [6.684, 1.708, 14.02], [4.317, 0.433, 14.122], [6.186, 7.057, 10.625], [8.203, 3.252, 11.62], [1.066, 7.875, 12.441], [10.09, 4.927, 9.689], [6.342, 1.71, 7.603], [2.511, 9.424, 8.426], [1.383, 8.343, 5.917], [10.071, 8.386, 14.586], [2.467, 2.821, 7.364], [5.47, 8.047, 7.297], [5.261, 2.635, 6.787], [9.599, 6.352, 13.02], [9.355, 0.16, 6.553], [1.267, 4.969, 6.567], [10.402, 2.577, 6.478], [9.43, 6.233, 8.953], [3.481, 10.419, 5.768], [10.253, 1.352, 8.728], [1.74, 10.285, 9.536], [5.256, 6.414, 9.505], [2.72, 5.62, 6.247], [3.003, 3.339, 13.612], [8.58, 3.824, 13.104], [6.054, 1.716, 9.204], [6.773, 6.098, 11.852], [9.76, 0.993, 12.382], [7.583, 8.795, 5.968], [6.082, 9.27, 6.433], [5.614, 2.358, 10.596], [5.252, 1.442, 13.364], [8.892, 7.664, 9.436], [2.229, 6.995, 5.483], [9.781, 9.927, 12.635], [9.071, 9.065, 6.624], [2.196, 9.582, 5.198], [2.462, 4.777, 14.2], [1.453, 8.596, 7.523], [3.56, 4.339, 5.58], [7.328, 7.811, 9.825], [3.37, 10.364, 7.408], [9.683, 7.948, 10.791], [4.518, 7.212, 8.305], [3.714, 2.834, 6.267], [8.611, 6.083, 15.413], [8.481, 1.644, 11.625], [9.771, 6.814, 14.571], [9.364, 3.152, 14.37], [1.73, 9.907, 13.762], [0.953, 1.172, 9.832], [4.347, 3.271, 10.208], [3.457, 1.497, 5.337], [0.53, 9.831, 22.694], [4.035, 2.057, 22.902], [10.106, 5.069, 18.064], [0.528, 2.929, 19.517], [5.822, 9.056, 20.996], [7.534, 0.585, 24.283], [5.84, 3.341, 20.974], [7.529, 9.831, 22.696], [4.374, 1.01, 19.573], [4.936, 7.667, 16.645], [2.422, 3.408, 21.131], [5.781, 6.992, 24.714], [7.398, 4.897, 20.666], [4.033, 0.583, 24.282], [9.127, 2.041, 19.519], [7.707, 9.768, 20.568], [8.412, 4.822, 17.21], [2.282, 8.422, 23.179], [9.282, 3.175, 23.198], [9.28, 4.549, 24.668], [2.283, 1.735, 24.718], [6.513, 6.945, 15.703], [5.782, 8.422, 23.178], [2.452, 2.131, 19.493], [1.008, 6.604, 18.096], [5.737, 2.353, 19.103], [6.261, 3.084, 15.459], [3.923, 4.849, 20.53], [3.92, 9.734, 20.537], [7.531, 5.841, 24.293], [4.031, 5.842, 24.292], [3.55, 9.735, 16.557], [9.281, 6.991, 24.714], [5.78, 9.796, 24.645], [5.404, 7.935, 11.824], [2.28, 4.549, 24.667], [5.783, 3.174, 23.199], [1.87, 1.492, 17.569], [7.619, 3.748, 18.8], [2.123, 0.466, 20.481], [0.531, 5.841, 24.292], [8.361, 3.228, 15.668], [4.03, 4.582, 22.713], [0.533, 0.585, 24.282], [0.58, 7.635, 19.586], [7.597, 6.63, 17.779], [9.525, 0.467, 20.529], [0.531, 4.583, 22.712], [5.781, 4.55, 24.667], [7.532, 4.584, 22.712], [5.653, 5.846, 20.375], [0.532, 2.06, 22.903], [9.285, 9.794, 24.646], [2.28, 6.991, 24.712], [7.658, 8.54, 16.326], [4.032, 7.305, 22.897], [0.531, 7.305, 22.895], [9.282, 8.42, 23.179], [9.216, 8.589, 21.15], [7.237, 1.096, 19.638], [2.284, 3.174, 23.198], [9.283, 1.734, 24.72], [7.531, 7.304, 22.896], [7.534, 2.059, 22.904], [9.162, 5.752, 20.52], [0.58, 10.031, 18.452], [0.331, 4.664, 20.569], [5.785, 1.734, 24.721], [2.283, 9.796, 24.647], [2.404, 8.548, 21.119], [9.099, 3.33, 21.092], [4.027, 9.83, 22.694], [6.4, 4.952, 16.14], [2.556, 0.397, 15.201], [1.91, 4.736, 16.686], [0.547, 0.643, 17.424], [5.24, 6.309, 13.95], [7.083, 7.829, 13.804], [0.182, 3.957, 14.913], [4.069, 8.706, 18.77], [0.749, 6.293, 15.161], [3.768, 8.428, 17.307], [5.776, 2.245, 17.06], [4.629, 3.064, 13.803], [8.381, 8.024, 17.575], [9.782, 1.501, 17.635], [0.62, 0.121, 16.003], [1.372, 4.888, 15.323], [6.098, 7.053, 12.96], [2.529, 7.546, 17.175], [2.497, 4.822, 9.882], [4.002, 3.539, 19.024], [8.078, 8.921, 18.748], [2.661, 3.366, 12.021], [2.131, 2.302, 9.848], [0.559, 9.408, 20.472], [9.832, 7.7, 17.297], [2.852, 3.541, 10.462], [2.063, 5.528, 19.71]]}, "run_times": ["melt and quench of 2 cells with the learned potential PET-MAD, 64 runs (171 atoms): 2,041 to 5,690 s each on 4 vCPUs (AMD EPYC, Intel Xeon).", "r²SCAN relaxation, 128 runs (171 atoms): 149 to 889 s each on 16 vCPUs (AMD EPYC, Intel Xeon).", "HSE06 single point, 4 runs (171 atoms): 454 to 640 s each on 16 vCPUs (AMD EPYC, Intel Xeon)."]}